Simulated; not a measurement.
{"formula": "Sc5GaAl2", "space_group": "I4/mcm", "property": "magnetic ground state among collinear orders", "method": {"name": "r²SCAN", "program": "dft", "known_error": "On metals with no moment on V to Ni or in an f shell in our tests, it told rightly whether a magnet has a net moment or is an antiferromagnet in 4 of 7, gave moments to 7 of 18 that have no magnetic order, and made weak magnets' moments several times too large. Its competing phases and elements may have used any of our builds. Put on one zero, their energies agreed within 0.13 meV per atom in nine of ten, but about one magnetic run in fifty ended in another state."}, "values": {"magnetic_order": "none", "kind_of_order_is_decided_in_this_method": true, "net_moment_μB_per_formula_unit": 0.0}, "structure": {"cell": {"a": 7.525, "c": 11.893}, "sites": [["Sc", "4c", 0, 0, 0], ["Sc", "16l", 0.1602, 0.6602, 0.154], ["Ga", "4a", 0, 0, 0.25], ["Al", "8h", 0.3675, 0.8675, 0]], "relaxed_in": "r²SCAN", "starting_structure": "a calculated one from the Alexandria database"}, "ground_state": {"method": "r²SCAN", "program": "dft", "energy_above_hull_meV_per_atom": 65}, "notes_on_the_results": {"notes": ["No lower state came from starting with parallel or opposed spins. The first, coarse run had moments, which died in the relaxation."]}}